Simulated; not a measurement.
{"formula": "ZnMn4O8", "space_group": "R-3m", "property": "magnetocrystalline anisotropy and orbital moments", "method": {"name": "r²SCAN with spin–orbit coupling, in the projected form, by second variation, without the spins' canting", "program": "dft", "known_error": "On insulators with first-row d³ or high-spin d⁵ ions in our tests, it missed the measured anisotropy by up to 0.35 meV per magnetic atom. On eight of those in the DFT code, second variation missed by up to 0.13 meV, which was half of that crystal's measured value, and gave the wrong sign for one with a tiny anisotropy. r²SCAN has no unique form for spins that can tilt. On 60 random magnets with small cells, in the DFT code but with older PAW data and coarser k-meshes, the spin–orbit part in its multicollinear form, which we trust less, differed from the projected form's by a median of 21%, and had the other sign for 6."}, "notes": ["These values belong to the calculated collinear order, which may well not be the real one, and another order would have others.", "The anisotropy is for 0 K, and includes the dipolar energy. We haven't tested the orbital moments against measurements.", "The remaining notes are on the crystal's structure and ground state.", "In our tests on oxides, the gap in r²SCAN with a U missed measured ones by 0.5 eV on average, and was about as often too wide as too narrow.", "r²SCAN+U can choose the wrong magnetic order, or give one to a crystal that really has none."], "caution": "Some of these results are doubtful; see the notes after them.", "structure": {"cell": {"a": 5.863, "c": 14.855}, "sites": [["Zn", "3a", 0, 0, 0], ["Mn", "3b", 0, 0, 0.5], ["Mn", "9d", 0.5, 0, 0.5], ["O", "6c", 0, 0, 0.2316], ["O", "18h", 0.1503, 0.8497, 0.098]], "relaxed_in": "r²SCAN+U (U = 1.7 eV on Mn)", "starting_structure": "a calculated one from the Alexandria database"}, "values": {"anisotropy_constant_MJ_per_m3": 0.35, "anisotropy_energy_meV_per_magnetic_atom": 0.08, "easy_axis": "c", "direction_is_clear_of_the_known_error": false, "orbital_moments_μB": {"spins along c": {"Mn1": -0.001, "Mn2": -0.012, "O1": -0.003}, "spins along a": {"Mn1": -0.004, "Mn2": -0.009, "O1": -0.003}}}, "ground_state": {"method": "r²SCAN+U", "program": "dft", "energy_above_hull_meV_per_atom": 102, "magnetic_order": "antiferromagnetic", "kind_of_order_is_decided_in_this_method": false}, "notes_on_the_results": {"notes": ["In the calculated order, spins are opposed in all of the Mn1–Mn2 pairs at 2.93 Å and in none of the Mn2–Mn2 pairs at 2.93 Å. An element's sites are numbered as they come in the structure. The real crystal's pattern can be another.", "Spin–orbit coupling is added to the collinear state by second variation. In r²SCAN the spin moments within atomic spheres are Mn1 ±4.04, Mn2 ±2.52 μB. This calculation leaves out the U, so its moments and gap differ from the ground state's. Without spin–orbit coupling, and on a rough k-mesh, the gap is about 0.1 eV.", "The easy axis comes out as c. Spins at right angles to it, along a, cost 0.080 meV per magnetic atom more, so K = 0.349 MJ/m³, to within about 0.001 from the k-points and their smearing. In our tests on insulators semilocal functionals have missed by as much as this K, so which direction is easiest is in some doubt.", "In meV per magnetic atom, the energy along a less that along c is made of +0.068 from spin–orbit coupling in second variation and +0.012 from the dipolar fields between the atoms (without a sample's shape). Half the change in each element's spin–orbit energy is Zn −0.001, Mn +0.064, O +0.004. That splits what two elements cause together equally between them, and would add up to the first part if second order were exact.", "Orbital moments are means over a site's atoms, projected on orthogonalised (Löwdin) atomic orbitals, in second variation, and positive where parallel to the atom's spin.", "The dipolar part is summed over the spin density of the run without spin–orbit coupling. It leaves out each atom's field on itself, taking an atom to be all the points that lie nearest to it. With touching spheres as the atoms, it would be +0.019 meV per magnetic atom, in place of +0.012.", "In its projected form, r²SCAN sees the spin density only along the direction that is being tested, so a tilt of the spins away from that direction has no exchange field. Symmetry lets the spins cant when they lie along some of these directions. The projected form leaves out the energy of that canting, which can exceed the whole anisotropy, and reverse its sign. Second variation in the multicollinear form, which includes canting but can also give an ion a false anisotropy, above all one of spin ½, would make the whole energy along a less that along c +0.077 meV per magnetic atom, in place of +0.080.", "The finest k-mesh has 400 points, with a smearing of 0.05 eV. The directions are compared by their free energies at that smearing. The PAW data and the cutoff, of 594 eV, are the defaults of the DFT code.", "The remaining notes are on the crystal's structure and ground state.", "Learned potentials relaxed some other structures of this formula and put them higher, and DFT didn't calculate them, so one may still be lower.", "The magnetic order is undecided, since the lowest states are too close to rank with confidence.", "The gap depends on the order: in r²SCAN+U and on the same k-points, another state, with a net moment of 4.0 μB per formula unit, has no gap."]}, "run_times": {"this_property": ["r²SCAN single point (26 atoms, 50 k-points, spin-polarised): 12 s on 4 vCPUs (Intel Xeon).", "NumPy and SciPy, dipolar sum over the spin density: 10 s on 4 vCPUs (Intel Xeon).", "r²SCAN single point with force-theorem magnetic anisotropy, continued from the converged state, 3 runs (26 atoms, 50 k-points, spin-polarised): from 59 s to 4.7 min (400-point k-mesh for the non-self-consistent bands) on 4 vCPUs (Intel Xeon), summing to 8.1 min.", "Together these used 34 vCPU-minutes."]}}